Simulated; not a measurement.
{"material": "amorphous ZrO₂", "defect": "B in place of Zr", "method": "These results are calculated by density functional theory, in the hybrid HSE06 unless a key names another functional. The film is modelled by 6 periodic cells, with no surface, which were chosen from 12 for a low energy and a wide gap. First the learned potential PET-MAD-S 1.6 quenched them from the melt at about 70 K/ps, with springs to keep hot anions from pairing. r²SCAN then aged each by keeping whichever of over 100 local disturbances lowered it, and r²SCAN+rVV10 relaxed it to zero stress. Plain r²SCAN then relaxed its atoms once more. Each site is a random Zr atom of a cell. The film only relaxes about the defect, and isn't melted or annealed with it, so an impurity that was there during growth may be bonded otherwise. Our plane-wave PAW DFT code relaxed each charge at fixed volume and spin, first in r²SCAN (500 eV) from distorted starts and from the neighbouring charges' structures, and then in HSE06 (450 eV) from the best of those, at Γ. Spin–orbit coupling and zero-point motion are left out. Charged cells have Kumagai and Oba's correction, and vertical levels that of Gake et al., both in our own code, with the film's dielectric constants from perturbation theory in r²SCAN, at Γ in one to three of its cells.", "known_error": "In our tests, mostly on vacancies, H and main-group guests in oxides and nitrides, a site's thermodynamic level in HSE06 moved by 0.05 eV in VASP at the same structures (root mean square), by 0.2 in a cell four times as large, and by 0.2 with 60% more starts, which moved a mean of six sites by 0.1. Most hardly moved, and a few by 1 eV or more. Those starts moved HSE06's vertical levels by 0.4 eV, and formation energies in both HSE06 and r²SCAN by 0.2, apart from two sites in Si₃N₄. Where we compared them, HSE06's gaps of such cells lay from about 1.5 eV under measured ones (SiO₂ and AlN) to about 1 over (Nb₂O₅), so whether a level near an edge is in a real film's gap isn't settled.", "check_against_measurements": "In HSE06, eleven vertical levels in amorphous oxides were 0.9 eV from measured absorption, photoemission and detrapping energies (root mean square), which misses our bar of 0.6, though an absorption also has the attraction that these leave out. The error in a change was 1.2 eV, against 2.1 for predicting none. HSE06's thermodynamic levels in two silicate glasses failed against redox potentials in melts: under 80% of pairs were in order, and changes were worse than predicting none. A melt compensates each charge and these cells don't, and the errors follow the defect's charge, by about 1 eV for each unit.", "definitions": "A level is the Fermi level at which two relaxed charges are equal in energy, whatever barrier lies between them. A vertical level keeps the atoms of its first charge, and has no attraction between electron and hole. Each method's edges are its own highest filled and lowest empty levels of the same cell with nothing added. They can be tail states, and they and the film's own traps can lie on the miscoordinated atoms that a fast quench leaves. U is the level at which a charge gains an electron less that at which it loses one. It is given only at sites where every carrier is on or beside the defect, and the spin on the B changes in both steps with no bond between anions made or broken, so its mean needn't be the difference of the mean levels. A carrier counts as spread if under about half of it lies in a sphere of 15 atoms' volume. So small a cell can't hold a shallow, hydrogen-like state. A state with no unpaired electron is spin-restricted. Each method has its own state of each charge, which is the lowest that it found, except that one with a spread carrier has to be 0.7 eV lower to count, and one with a carrier trapped elsewhere 0.5 eV. Charges that weren't tried can be lower, as the film itself can trap further carriers. A bond is any contact within 0.45 Å of the covalent radii's sum that no third atom bridges at over 80°. Formation energies have the Fermi level at the method's own valence edge, and exchange atoms with α-rhombohedral B and ω-Zr. They leave out what the glass itself gained, where undoing the defect shows a gain. If the B held all the change, its formal valence would be the charge plus 4. An atom's spin or share is that in its Voronoi cell.", "charges_tried": ["0", "−1"], "site": "2 of 6", "place_angstrom": [10.01, 8.99, 7.95], "bonds_of_the_Zr_that_was_there_in_r2scan": "O at 2.04, O at 2.05, O at 2.06, O at 2.12, O at 2.19, O at 2.31 Å", "the_host_cells_atoms_by_number_of_bonds_in_r2scan": {"O": {"2": 3, "3": 43, "4": 26}, "Zr": {"5": 1, "6": 15, "7": 16, "8": 4}}, "structure_before_relaxing_made_from_the_r2scan_host": {"lattice_angstrom": [[10.861, 0.151, -0.11], [0.15, 10.76, 0.045], [-0.113, 0.045, 11.464]], "positions_angstrom": {"O1": [0.73, 4.31, 7.29], "O2": [6.19, 6.11, 2.67], "O3": [8.78, 1.59, 7.95], "O4": [4.35, 8.71, 2.46], "O5": [4.2, 3.57, 3.59], "O6": [9.13, 3.8, 9.23], "O7": [7.6, 9.47, 9.8], "O8": [1.07, 7.69, 3.89], "O9": [5.86, 8.81, 6.15], "O10": [7.68, 1.45, 10.52], "O11": [7.83, 4.8, 4.19], "O12": [6.76, 4.52, 10.33], "O13": [4.13, 9.44, 11.27], "O14": [4.54, 1.29, 11.32], "O15": [1.92, 7.58, 10.97], "O16": [0.41, 2.26, 9.18], "O17": [2.06, 2.89, 0.31], "O18": [6.11, 3.83, 1.19], "O19": [1.89, 5.22, 5.14], "O20": [6.24, 3.5, 5.52], "O21": [0.19, 0.56, 0.43], "O22": [4.6, 7.07, 7.99], "O23": [7.41, 7.14, 4.8], "O24": [0.77, 10.2, 3.79], "O25": [3.66, 10.44, 4.67], "O26": [0.07, 10.2, 6.84], "O27": [3.08, 10.4, 7.68], "O28": [3.69, 4.33, 6.91], "O29": [3.76, 1.9, 5.94], "O30": [10.2, -0.07, 9.42], "O31": [2.92, 2.02, 8.66], "O32": [1.68, 2.32, 4.25], "O33": [6.6, 6.89, 9.81], "O34": [0.8, 1.76, 6.66], "O35": [5.22, 6.02, 5.3], "O36": [10.17, 5.62, 4.28], "O37": [10.24, 1.79, 2.98], "O38": [8.07, 9.63, 7.39], "O39": [2.84, 6.3, 2.16], "O40": [9.06, 10.29, 1.9], "O41": [8.75, 6.04, 10.92], "O42": [6.71, 9.46, 3.83], "O43": [2.85, 5.44, 9.22], "O44": [2.15, 10.86, 10.16], "O45": [7.63, 2.49, 3.04], "O46": [9.8, 7.99, 6.16], "O47": [0.65, 5.04, 10.47], "O48": [8.58, 4.92, 1.79], "O49": [0.96, 8.74, 9.03], "O50": [7.55, 6.92, 7.42], "O51": [1.6, 6.89, 7.17], "O52": [6.26, 4.65, 7.89], "O53": [5.37, 1.07, 2.92], "O54": [9.03, 4.99, 6.86], "O55": [10.57, 6.73, 1.85], "O56": [10.1, 6.87, 8.51], "O57": [10.09, 3.06, 0.39], "O58": [6.09, 0.96, 6.67], "O59": [9.24, 8.35, 3.64], "O60": [0.41, 4.04, 2.4], "O61": [6.71, 10.44, 1.16], "O62": [7.72, 7.58, 1.28], "O63": [10.16, 8.82, 0.2], "O64": [8.83, 10.87, 4.72], "O65": [4.8, 6.33, 11.43], "O66": [9.67, 2.81, 5.3], "O67": [4.3, 3.73, 10.22], "O68": [3.55, 7.81, 4.91], "O69": [1.77, 8.99, 1.58], "O70": [2.76, 0.76, 2.15], "O71": [5.67, 1.89, 8.96], "O72": [5.43, 10.08, 8.53], "Zr73": [6.92, 5.76, 0.53], "Zr74": [5.48, 7.71, 4.08], "Zr75": [2.1, 3.29, 6.04], "Zr76": [3.45, 6.35, 6.39], "Zr77": [9.7, 1.86, 10.3], "Zr78": [2.2, 3.52, 9.95], "Zr79": [5.98, 2.73, 10.94], "Zr80": [4.66, 10.47, 6.44], "Zr81": [8.51, 6.56, 3.11], "Zr82": [-0.11, 6.03, 6.3], "Zr83": [7.44, 0.43, 2.96], "Zr84": [0.94, 1.93, 1.68], "Zr85": [8.24, 5.58, 8.99], "Zr86": [4.92, 5.52, 9.45], "Zr87": [8.14, 9.26, 0.3], "Zr88": [8.09, 9.03, 5.37], "Zr89": [9.41, 3.56, 3.41], "Zr90": [4.7, 10.61, 1.38], "Zr91": [6.38, 8.25, 8.31], "Zr92": [7.22, 0.53, 8.55], "Zr93": [1.25, 6.65, 9.27], "Zr94": [5.25, 2.88, 7.09], "Zr95": [7.05, 5.39, 6.02], "Zr96": [2.51, 9.1, 3.61], "Zr97": [10.63, 8.91, 2.32], "Zr98": [10.33, 5.08, 0.46], "Zr99": [10.6, 0.93, 4.9], "Zr100": [3.9, 0.38, 9.58], "Zr101": [9.94, 3.18, 7.4], "Zr102": [0.9, 9.53, 11.03], "Zr103": [3.56, 7.54, 0.77], "Zr104": [1.12, 0.43, 8.23], "Zr105": [6.09, 3.96, 3.24], "Zr106": [1.28, 5.77, 3.23], "Zr107": [3.61, 1.68, 3.81], "B108": [10.01, 8.99, 7.95]}}, "gap_in_hse06_ev": 5.35, "gap_in_r2scan_ev": 4.2, "levels": [{"charges": "0/−1", "above_valence_edge_in_hse06_ev": 1.27, "below_conduction_edge_in_hse06_ev": 4.08, "above_valence_edge_in_r2scan_ev": 0.56, "notes_on_hse06": ["Here a carrier lies mainly on the film's atoms beyond the defect's first neighbours at charge 0, in a trap that the film has anyway or that the defect made."]}], "states_in_hse06": [{"charge": "0", "unpaired_electrons": 1, "carriers": "some trapped elsewhere in the film", "lowest_of_the_charges_tried_at_fermi_levels": "below 1.27 eV", "formation_energy_in_r2scan_ev": 5.13, "bonds_of_the_added_B": "O at 1.37, O at 1.37, O at 1.38 Å", "atoms_with_most_spin": [{"atom": "O31", "spin": 0.72, "from_the_added_atom_angstrom": 5.6, "bonds": "Zr at 2.16, Zr at 2.23, Zr at 2.77 Å"}, {"atom": "O67", "spin": 0.23, "from_the_added_atom_angstrom": 7.4, "bonds": "Zr at 2.11, Zr at 2.13, Zr at 2.15 Å"}], "other_minima": [{"uncorrected_energy_over_this_in_hse06_ev": 0.37, "unpaired_electrons": 1}], "unpaired_electrons_tried_in_either_method": [1], "starts": {"HSE06": 3, "r²SCAN": 9}, "largest_force_ev_per_angstrom": 0.026, "relaxed_positions_of_atoms_that_moved_over_0.15_angstrom": {"O1": [0.69, 4.22, 7.12], "O3": [8.96, 1.43, 7.92], "O7": [7.45, 9.55, 9.87], "O15": [1.87, 7.88, 10.7], "O17": [2.13, 2.97, 0.45], "O19": [2.07, 5.13, 5.01], "O21": [0.31, 0.64, 0.6], "O26": [0.12, 10.13, 6.6], "O27": [3.02, 10.64, 7.73], "O30": [10.3, 0.06, 9.65], "O31": [3.23, 2.19, 8.89], "O38": [7.88, 9.6, 7.38], "O39": [2.63, 6.28, 1.94], "O43": [2.81, 5.51, 9.34], "O44": [2.12, 10.75, 10.04], "O46": [10.04, 8.13, 6.36], "O47": [0.7, 5.16, 10.61], "O49": [0.6, 8.75, 8.36], "O51": [1.6, 6.69, 7.15], "O54": [8.92, 4.82, 6.85], "O56": [10.16, 6.37, 8.45], "O71": [5.86, 1.92, 8.93], "Zr78": [2.16, 3.62, 10.11], "Zr82": [-0.27, 5.96, 6.48], "Zr84": [1.01, 2.04, 1.84], "Zr100": [3.89, 0.21, 9.66], "Zr102": [0.8, 9.7, 11.17], "Zr103": [3.42, 7.57, 0.68], "Zr104": [0.9, 0.28, 8.24], "B108": [10.81, 9.03, 7.05]}}, {"charge": "−1", "unpaired_electrons": 0, "lowest_of_the_charges_tried_at_fermi_levels": "above 1.27 eV", "formation_energy_in_r2scan_ev": 5.69, "correction_included_in_hse06_ev": 0.32, "bonds_of_the_added_B": "O at 1.37, O at 1.38, O at 1.39 Å", "unpaired_electrons_tried_in_either_method": [0], "starts": {"HSE06": 1, "r²SCAN": 7}, "largest_force_ev_per_angstrom": 0.028, "relaxed_positions_of_atoms_that_moved_over_0.15_angstrom": {"O1": [0.66, 4.26, 7.06], "O7": [7.46, 9.55, 9.88], "O15": [1.86, 7.84, 10.73], "O19": [2.11, 5.15, 4.99], "O21": [0.26, 0.59, 0.56], "O30": [10.34, 0.15, 9.55], "O31": [2.88, 1.97, 8.81], "O38": [7.87, 9.61, 7.39], "O39": [2.66, 6.3, 1.96], "O44": [2.19, 10.65, 10.09], "O46": [10.07, 8.21, 6.42], "O47": [0.7, 5.12, 10.6], "O49": [0.56, 8.69, 8.51], "O51": [1.59, 6.71, 7.14], "O54": [8.91, 4.84, 6.84], "O56": [10.15, 6.36, 8.45], "Zr82": [-0.28, 6.01, 6.48], "Zr102": [0.74, 9.66, 11.05], "Zr103": [3.43, 7.61, 0.67], "B108": [10.83, 9.09, 7.19]}}]}